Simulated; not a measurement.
{"formula": "NiRhSn2", "space_group": "Pmc2_1", "property": "electric field gradients and quadrupole couplings", "method": {"name": "r²SCAN", "program": "our DFT code", "known_error": "In our tests on 74 crystals, 83 quadrupole couplings of various elements lay typically 10% from the measured ones, and within 25% four times in five, though small ones can be far off."}, "notes": ["The gradients are for atoms at rest. Vzz is the tensor's principal value of largest size. A coupling is the size of eQVzz/h, for the isotope's tabulated quadrupole moment Q (Stone, IAEA, INDC(NDS)-0833, 2021). A site's number counts its element's sites in the structure's order.", "Spin–orbit coupling is left out, which can move the gradients at and beside Sn. In our tests it moved some heavy elements' by next to nothing, and Bi's in Bi₂Se₃ by over half.", "The gradient at Ni is less sure than the known error says. In our repeats of gradients over 0.3 × 10²¹ V/m² that passed our other checks, our DFT code's and VASP's sizes differed by over a quarter at 17 of 48 sites of Ni and 12 of 44 of Ir, against 4% of all others."], "caution": "Some of these results are doubtful; see the notes after them.", "structure": {"cell": {"a": 3.86, "b": 6.378, "c": 5.755}, "sites": [["Ni", "2a", 0, 0.047, 0], ["Rh", "2b", 0.5, 0.4555, 0.0163], ["Sn", "2a", 0, 0.3328, 0.3076], ["Sn", "2b", 0.5, 0.1516, 0.7104]], "relaxed_in": "r²SCAN", "starting_structure": "a calculated one from the Open Quantum Materials Database"}, "values": {"sites": {"Ni": {"Vzz_1e21_V_per_m2": 0.92, "asymmetry": 0.24, "Vzz_axis": "along a", "isotope": "61Ni", "quadrupole_coupling_size_MHz": 3.61, "highest_NQR_line_MHz": 1.82}, "Rh": {"Vzz_1e21_V_per_m2": -4.99, "asymmetry": 0.55}, "Sn1": {"Vzz_1e21_V_per_m2": 8.95, "asymmetry": 0.07}, "Sn2": {"Vzz_1e21_V_per_m2": -6.71, "asymmetry": 0.89}}}, "ground_state": {"method": "r²SCAN", "program": "our DFT code", "energy_above_hull_meV_per_atom": 46, "magnetic_order": "none"}, "notes_on_the_results": {"notes": ["By Löwdin's projections, Ni's d orbitals hold 8.95 electrons, and dxy + dx²−y² − (dxz + dyz)/2 − dz² is −0.01, with z along the axis of Vzz. These counts move charge from anions to cations, so they compare only between sites with like neighbours, and to about 0.03 electron. A positive imbalance makes Vzz more positive, but uneven p orbitals, which aren't counted, often outweigh it.", "At Rh, Sn1 and Sn2, a coarser mesh of k-points may change the gradient by up to a quarter, or by 0.04 × 10²¹ V/m² where it is small.", "Where the asymmetry is near 1, Vzz's sign and axis say little.", "The remaining notes are on the crystal's structure and ground state.", "Another structure of this formula, one from Alexandria in space group Pnnm, lies 26 meV per atom below the crystal."]}, "run_times": {"this_property": ["Our DFT code, r²SCAN single point with electric field gradients, 2 runs (8 atoms): 27 s (1,344 k-points) and 48 s (2,700 k-points) on 16 vCPUs (Intel Xeon).", "Our DFT code, r²SCAN single point (8 atoms, 648 k-points): 64 s on 4 vCPUs (Intel Xeon).", "Together these used 24 vCPU-minutes."]}}